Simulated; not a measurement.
{"step": "SiH3N(CH3)2* → SiH2N(CH3)2* + H*", "covered_by": "Cl*, 10 in the cell, or 6.3 a nm²", "face": "PtSi(011)", "about": "Part of a network of reactions for the thermal atomic layer deposition of PtSi on itself. The slab was cut from the crystal at rev-vdW-DF2's lattice (a = 5.657, b = 3.626, c = 5.967 Å), and is 8.2 Å thick, with its lowest 50% of atoms held and Si outermost. In rev-vdW-DF2 it had the lowest surface energy of 37 endings of 9 low-index faces that aren't polar, each in its smallest cell, at chemical potentials midway between those of the film's equilibria with its two neighbouring solids. In rev-vdW-DF2's tests of this slab with Cl, CO and an adatom, a finer k-mesh than the energies' moved an energy of adsorption by up to 0.02 eV (1.4%), and more held layers by 0.11 eV (9.7%), where the percentages are of those energies' mean size.", "method": "Plane-wave PAW DFT in our DFT code. rev-vdW-DF2 made the structures and vibrations, from starts that learned potentials proposed, and r²SCAN+rVV10, optB88-vdW and RPBE are single points on those structures. optB88-vdW is close kin to rev-vdW-DF2, so their agreement shows little. RPBE has no dispersion, so it binds large fragments too weakly, to the slab and to each other. A star marks what is adsorbed. Energies are electronic, with no zero-point energy unless they say so. PET-MAD ran with D3 dispersion. The slab is Pt48Si48, with its lowest 48 atoms held, in a cell of 1.58 nm² by 25 Å, with a dipole correction. Its k-mesh is 2×2 shifted for structures and 2×2 shifted for energies, which are extrapolated from a Gaussian smearing of 0.2 eV. Each energy had a search for lower electronic states. rev-vdW-DF2's also tested for a magnet, and the other methods have spin only where it found one. In a bond or a structure the slab's atoms are marked (s) and the layer's (l), and z is from the slab's highest atom under the layer alone. Atoms count as bonded within 1.22 times the sum of their covalent radii plus 0.1 Å, and hollows of different stacking aren't told apart. Wavenumbers are with the slab held still, so by the reduced mass the stretch of a bond to one of its atoms is too low, by up to about half where that atom is much the lighter. The layer is held still too, so the stretch of a heavy atom's bond to one of its light atoms can be several times too low. The layer's copies are spectators, and whatever the equation names is added to them. Every structure has that same count, which stay whole on the slab but are arranged anew, and its energy is taken against the layer alone, as its own search arranged it, which needn't be the lowest way. What is added can squeeze the spectators into the rest of a small cell, which can cost more than on a wide face at this coverage. Only a metal atom that is added, bare or in a complex, may bond to spectators, and not if one of its ligands is their like. Any other bond to one counts as another species, and so as another step. Whether such a layer would form, or last at a process's temperature, isn't tested here. Each reactant and product is at its lowest found, in a cell of its own with the whole layer. But SiH3N(CH3)2* was sought by landing the free molecule, so a lower form may lie behind a barrier. A path may pass through such a form, and the values still count from the given one.", "the_layer_alone_in_rev-vdW-DF2": {"copies_by_their_bonds": {"Cl to 1 Si": 8, "Cl to 1 Pt and 1 Si": 2}}, "search": "The learned potential PET-MAD began 18 scans and 40 guesses with the bonds half made, tried tops in 96 further arrangements of the spectators, and refined the lowest. DFT tried 3 of its lowest paths, and a lower one may exist. Moves between sites, of the spectators too, are taken to be faster than the step.", "known_errors": ["Against 15 barriers of small molecules on Ru, Rh, Ir and NiAl, derived from measurements (three are those of functionals that match molecular beams, one of them RPBE), the mean absolute error was 0.41 eV (46% of the mean size) in rev-vdW-DF2, 0.50 (55%) in r²SCAN+rVV10, 0.35 (39%) in optB88-vdW and 0.16 (18%) in RPBE. On average rev-vdW-DF2 put the 7 from the gas 0.56 eV (77%) too low, the 5 splittings on the surface 0.29 eV (31%) too low and the 3 recombinations 0.28 eV (22%) too high. In rev-vdW-DF2, 29 differences between them of over 0.2 eV (0.87 on average) were 58% off, and 86% had the right sign. So rev-vdW-DF2 missed our pass mark (0.2 eV and 25%, with differences under 50% off and 85% right in sign). RPBE met it. Trends between faces are barely tested. No measured case had a halogen, a precursor or a large ligand, or was on Mo or a silicide.", "That check is of clean faces. Among spectators only two values were checked, water's binding among O on Ru and CO's barrier to burning among O on Rh (with 0.44 of a layer, against the measured 0.5), and the mean absolute error was 0.18 eV (20% of the mean size) in rev-vdW-DF2, 0.33 (37%) in r²SCAN+rVV10, 0.18 (21%) in optB88-vdW and 0.27 (30%) in RPBE. These are too few for a pass.", "A lower arrangement may exist. A fragment that is no step's reactant has seldom had such a start.", "Of 161 random states and tops on covered faces, a search twice as long from another seed found one lower by over 0.1 eV for 29 (18%), by 1.12 eV at most, and only a higher one for 25. It found one for 1 of the 2 that had none.", "In 14 random cases with no spin in the narrower cells, VASP's r²SCAN+rVV10 gave the saddles' heights over their two ends within 0.008 eV of this program's on average (1.0% of their mean size), and 0.04 eV at worst."], "outcome": "The top is a saddle that was converged on DFT's forces, with a negative curvature along its mode. DFT relaxations from its two sides gave the structures before and after it. Those could stop at 0.05 eV/Å, so either may be a shelf and no true minimum.", "top_above_the_reactants_eV": {"covered": {"rev-vdW-DF2": 0.85, "r²SCAN+rVV10": 0.9, "optB88-vdW": 1.0, "RPBE": 2.2, "range": "1.35 eV, 109% of their mean size (0.15 eV without RPBE)"}, "clean": {"rev-vdW-DF2": 0.34, "r²SCAN+rVV10": 0.34, "optB88-vdW": 0.42, "RPBE": 0.47}}, "top_above_the_free_molecule_eV": {"covered": {"rev-vdW-DF2": 0.49, "r²SCAN+rVV10": 0.53, "optB88-vdW": 0.5, "RPBE": 2.5, "range": "2.01 eV, 200% of their mean size (0.04 eV without RPBE)", "signs": "agree"}, "clean": {"rev-vdW-DF2": -1.05, "r²SCAN+rVV10": -1.29, "optB88-vdW": -1.0, "RPBE": 0.17}}, "rise_of_the_top_from_the_clean_face_eV": {"rev-vdW-DF2": 1.54, "r²SCAN+rVV10": 1.81, "optB88-vdW": 1.51, "RPBE": 2.34, "range": "0.83 eV, 46% of their mean size (0.30 eV without RPBE)", "signs": "agree"}, "rates": {"about": "By transition-state theory, at kT/h over the highest in free energy of the top and the two sides, with no tunnelling, diffusion or count of equivalent paths. Where two fragments meet, a constant is per site, and is to be multiplied by both coverages. The adsorbate's atoms vibrate harmonically on a rigid slab, with imaginary modes and those under 50 cm⁻¹ raised to that, which understates the entropy of what is loosely bound. They leave out the layer's own vibrations and the entropy of its arrangements. The products apart have no energy here, so no rise to them is counted.", "°C": [200, 300, 400], "forward": {"rev-vdW-DF2_zero_point_change_to_the_top_eV": 0.01, "rev-vdW-DF2_prefactor_over_the_top_at_300_°C_per_s": "2.0e+10", "log10_rate_constant_per_s": {"rev-vdW-DF2": [1.2, 2.8, 3.9], "r²SCAN+rVV10": [0.6, 2.3, 3.5], "optB88-vdW": [-0.4, 1.4, 2.7], "RPBE": [-13.3, -9.2, -6.3], "range": [14.5, 12.0, 10.2], "range_without_RPBE": [1.6, 1.4, 1.2]}}, "from_the_gas": {"about": "Of an ideal gas that is trapped at every collision, and then either leaves or takes this step, on 15 sites a nm². It assumes a free way to where the path begins, which may be a ready hole in the layer, so the real chance may be orders of magnitude lower.", "collisions_per_site_and_s_at_10_Pa": [9300.0, 8500.0, 7800.0], "log10_chance_per_collision_if_the_way_in_is_free": {"rev-vdW-DF2": [-12.1, -11.0, -10.2], "r²SCAN+rVV10": [-12.4, -11.3, -10.4], "optB88-vdW": [-12.2, -11.1, -10.2], "RPBE": [-33.5, -28.6, -25.2], "range": [21.4, 17.6, 15.0], "range_without_RPBE": [0.3, 0.3, 0.2]}}}, "in_rev-vdW-DF2": {"apart": {"SiH3N(CH3)2*": "it lies clear of the slab", "H*": "H to 1 Pt"}, "along_the_path": {"before": {"eV_against_the_top_on_the_structures_mesh": -0.36, "parting_Si10–H13_Å": 1.48, "bonded": "N to 1 Si"}, "top": {"eV_against_the_top_on_the_structures_mesh": 0.0, "parting_Si10–H13_Å": 2.17, "bonded": "N to 1 Si; Si to 1 Pt and 1 Si; H to 1 Pt"}, "after": {"eV_against_the_top_on_the_structures_mesh": -0.09, "parting_Si10–H13_Å": 2.7, "bonded": "N to 1 Si; Si to 1 Pt and 1 Si; H to 2 Pt"}}, "at_the_top": {"bonds_to_the_slab_Å": {"N5–Si(s)": [1.93], "Si10–Pt(s)": [2.39], "Si10–Si(s)": [2.81], "H13–Pt(s)": [1.64]}, "own_bonds_Å": {"C1–N5": 1.49, "N5–C6": 1.5, "N5–Si10": 1.89, "Si10–H11": 1.48, "Si10–H12": 1.49}, "bader_charge_e": 0.39, "bader_charges_e": {"C1": 0.26, "N5": -1.55, "C6": 0.26, "Si10": 2.39}, "work_function_eV": {"the_layer_alone": 5.53, "with_it": 4.89}, "wavenumbers_cm-1": "259i 86 118 153 202 222 257 267 307 316 376 463 481 514 566 719 807 868 898 985 1084 1097 1157 1203 1393 1415 1423 1426 1441 1451 1869 2173 2217 2943 2954 3036 3044 3073 3074", "to_the_nearest_spectators_Å": ["H2–Cl(l) 2.51", "H7–Cl(l) 2.60", "H8–Cl(l) 2.62"], "structure_Å": "C1 0.00 0.00 2.07; H2 1.01 0.42 2.12; H3 -0.44 -0.01 3.08; H4 -0.62 0.62 1.41; N5 0.05 -1.40 1.55; C6 0.89 -2.23 2.47; H7 1.85 -1.73 2.63; H8 1.08 -3.22 2.03; H9 0.36 -2.35 3.43; Si10 -1.71 -2.04 1.38; H11 -2.52 -0.81 1.59; H12 -1.86 -3.00 2.50; H13 -2.65 -3.57 0.16; Si(s) 0.48 -1.58 -0.32; Pt(s) -1.59 -2.87 -0.86; Cl(l) 3.39 1.07 1.68; Cl(l) 3.80 -2.10 0.95; Cl(l) -0.28 -5.41 1.58"}}, "notes": ["SiH3N(CH3)2* is bound differently on the clean face (N to 1 Si), so the two faces' values are of unlike states.", "In RPBE the reactant lies above the free molecule at this structure, so barriers and rates from that state mean little there."], "notes_on_the_results": {"doubts": ["H*, with the layer, moves an atom of the slab by about 0.88 Å, so it doesn't simply lie on the face as that was cut."]}, "run_times": ["a search for a fragment's layers with the learned potential PET-MAD (120 atoms): 2,849 s on 16 vCPUs (AMD EPYC).", "anneals by molecular dynamics, and relaxations with a learned potential, and not DFT (106 atoms): 111 s on one shared H100.", "relaxations with a learned potential, and not DFT (106 atoms): 1 s on one shared H100.", "rev-vdW-DF2 relaxation of a slab in our DFT code, 5 runs (106 atoms): 118 to 372 s each on 16 vCPUs (AMD EPYC, Intel Xeon).", "rev-vdW-DF2 single point on a slab in our DFT code, with a search for lower electronic states, 3 runs (106 to 119 atoms): 44 to 606 s each on 16 vCPUs (AMD EPYC, Intel Xeon).", "a search for a fragment's poses with the learned potential PET-MAD (109 atoms): 1,189 s on 16 vCPUs (Intel Xeon).", "a search for a step's saddles with the learned potential PET-MAD, 2 runs (109 to 119 atoms): 1,294 to 1,877 s each on 16 vCPUs (AMD EPYC).", "a search for a fragment's poses among spectators with the learned potential PET-MAD (119 atoms): 731 s on 16 vCPUs (AMD EPYC).", "rev-vdW-DF2 search for a saddle and its ends in our DFT code, with the learned potential PET-MAD choosing the steps (119 atoms): 1,573 s on 16 vCPUs (Intel Xeon).", "r²SCAN+rVV10 single point on a slab in our DFT code, with a search for lower electronic states, 2 runs (106 to 119 atoms): 267 to 269 s each on 16 vCPUs (AMD EPYC, Intel Xeon).", "optB88-vdW single point on a slab in our DFT code, with a search for lower electronic states, 2 runs (106 to 119 atoms): 69 to 111 s each on 16 vCPUs (AMD EPYC, Intel Xeon).", "RPBE single point on a slab in our DFT code, with a search for lower electronic states, 2 runs (106 to 119 atoms): 41 to 100 s each on 16 vCPUs (AMD EPYC, Intel Xeon).", "rev-vdW-DF2 force constants of an adsorbate by finite differences in our DFT code, 3 runs (119 atoms): 661 to 1,274 s each on 16 vCPUs (AMD EPYC, Intel Xeon)."]}